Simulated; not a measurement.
{"formula": "W2SeS3", "space_group": "Pm", "property": "point defect", "of": {"defect": "Nb on W's site", "site": ["W", "1a", 0, 0, 0]}, "method": {"name": "DD-RSH-CAM supercell at one k-point, with the atoms held where r²SCAN+rVV10 left them after a search in PBEsol, and corrected for its size", "program": "VASP 6.6.1, with our DFT code for the band gap and the permittivities, and pydefect 0.10.1 for the correction", "known_error": "Four deep acceptors' levels were 0.4 to 1.2 eV deeper than measured."}, "notes": ["Where Nb has a partly filled d or f shell, its levels are less sure, since its structures and spins are r²SCAN's, and a hybrid too can misplace such a shell.", "Only the nearest neighbours are listed, so longer bonds may be left out.", "A shallow level's depth isn't the hybrid's own, since the model takes its mass and permittivity from the study in r²SCAN.", "The remaining notes are on the crystal's structure and ground state.", "The gap in r²SCAN+rVV10 is typically 20 to 30% too narrow, by our tests.", "With spin–orbit coupling a gap in r²SCAN+rVV10 is usually too narrow, so it needn't be nearer the real one than the gap without."], "caution": "Some of these results are doubtful; see the notes after them.", "structure": {"cell": {"a": 5.544, "b": 3.204, "c": 7.343, "beta": 120.31}, "sites": [["W", "1a", 0, 0, 0], ["W", "1b", 0.4943, 0.5, 0.9994], ["Se", "1a", 0.8442, 0, 0.2696], ["S", "1a", 0.5032, 0, 0.758], ["S", "1b", -0.0016, 0.5, 0.7539], ["S", "1b", 0.3274, 0.5, 0.2443]], "relaxed_in": "r²SCAN+rVV10", "starting_structure": "a calculated one from the Open Quantum Materials Database"}, "values": {"host_band_gap_eV": 1.56, "stable_charges": [0, -1], "transition_levels": [{"charges": "0/-1", "above_valence_band_eV": 0.1, "below_conduction_band_eV": 1.47, "kind": "shallow acceptor"}]}, "ground_state": {"method": "r²SCAN+rVV10", "program": "our DFT code", "energy_above_hull_meV_per_atom": 3, "magnetic_order": "none"}, "notes_on_the_results": {"notes": ["Charges from +1 to −1 were calculated, in a supercell of 48 atoms whose images lie 9.7 Å apart. There, at one mean-value k-point, away from Γ, VASP relaxed nine defect structures with PBEsol, and then, with r²SCAN+rVV10, the best at each charge that the defect held. A relaxation stops, often at its first step in the second functional, once it is predicted to gain under 4 meV more in the first or 8 meV in the second, and that gain is counted. One that runs out of steps may have up to 50 meV left. The size correction (after Kumagai and Oba) uses a static permittivity of 5.7 to 13.7 by axis. Of two sites it is on the one that is lowest at a charge of +1, by 0.02 eV in PBEsol. Its other charges were started only there, and on another site its levels may differ.", "VASP then ran DD-RSH-CAM on two of the defect's structures and on the perfect cell, with the atoms held. Those are the states that were stable in r²SCAN or might become so, and the hybrid hasn't tested any other charge. The valence-band top is the perfect cell's highest level, moved by r²SCAN's step from its k-point to the true top, and the gap of 1.6 eV is DD-RSH-CAM's by our DFT code. These values leave out spin–orbit coupling, which narrows the ground state's gap by 0.13 eV. DD-RSH-CAM's share of exact exchange falls from 100% at short range to 9% at long range, which is the inverse of the crystal's electronic permittivity, and is half way between at 0.3 Å. Where a band edge is made of d levels whose shell isn't full, DD-RSH-CAM's gap can be far too wide: by 1 to 3 eV in the monoxides from MnO to NiO (Liu et al., 2020, J. Phys.: Condens. Matter 32, 015502). In our tests it is 0.7 eV too wide in TiO₂, whose shell is empty, and in LiCoO₂, whose cobalt has no moment, it is 6.5 eV where HSE06 gives 4.2.", "As the Fermi level rises through the gap, the defect's charge goes from 0 to −1. (0/−1) is shallow: no deeper state of its hole was found, and a hydrogen-like model with a calculated band mass of 0.73 free-electron masses binds it by roughly 0.095 eV. No positive state was found to be stable in the gap.", "Counting from the valence-band top, the study from r²SCAN+rVV10's energies, in HSE06's gap of 1.5 eV, has (0/−1) shallow, about 0.095 eV from the valence-band top by a hydrogen-like model.", "At a charge of −1, it has 5 S at 2.46 Å and 1 Se at 2.57 Å, where W had 5 S at 2.41 Å and 1 Se at 2.53 Å.", "The remaining notes are on the crystal's structure and ground state.", "The crystal's relaxation moved far from the starting structure."]}, "run_times": {"this_property": ["Our DFT code, r²SCAN DFPT permittivity and Born charges with their ground state (6 atoms, 140 k-points, further k-points of its own for the field's response): 21 s on 16 vCPUs (AMD EPYC).", "Our DFT code, RPA@r²SCAN dielectric matrix at one q-point with its ground state (6 atoms, 9 k-points, 1,011 empty bands, 150 eV screening cutoff): 17 s on 16 vCPUs (AMD EPYC).", "Our DFT code, DD-RSH-CAM single point (6 atoms, 144 k-points): 47 s on 16 vCPUs (AMD EPYC).", "Our DFT code, DD-RSH-CAM's screened stand-in single point with band energies (6 atoms, 144 k-points, bands at 3 k-points): 74 s on 16 vCPUs (AMD EPYC).", "Our DFT code, r²SCAN single point, 2 runs (6 atoms): 7 s (72 k-points) and 13 s (320 k-points) on 4 vCPUs (AMD EPYC).", "Our DFT code, r²SCAN single point with band energies, 3 runs (6 atoms): from 6 s (180 k-points, bands at 4 k-points) to 18 s (72 k-points, bands at 165 k-points) on 4 vCPUs (AMD EPYC), summing to 33 s.", "Our DFT code, HSE06 single point with band energies (6 atoms, 144 k-points, bands at 3 k-points): 67 s on 16 vCPUs (AMD EPYC).", "Our DFT code, r²SCAN DFPT Γ-point phonons, permittivity and Born charges with their ground state (6 atoms, 140 k-points, further k-points of its own for the field's response): 30 s on 16 vCPUs (AMD EPYC).", "pydefect, finite-size charge corrections, 10 runs: 2 to 3 s each on 4 vCPUs, summing to 24 s.", "Its runs, timed or not, include those on the perfect crystal, and the semilocal search for the defect's structures."]}}